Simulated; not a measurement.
{"formula": "CuSbS2", "space_group": "Cc", "property": "band gap", "method": {"name": "HSE06, without phonons or spin–orbit coupling, but for the values that name the coupling", "program": "dft", "known_error": "In our tests on 80 compounds of Cu or Ag, HSE06 missed the measured gap by 0.35 eV on average, and was usually too narrow."}, "notes": ["HSE06's band edges were sought on its k-mesh, at points where the ground state's bands lie at or near their edges, and where its own levels pointed to a narrower gap. So a place that symmetry doesn't fix is usually taken from those bands, and is only rough.", "The change that spin–orbit coupling makes to the gap is from HSE06 made self-consistent with it.", "Coordinates of k are in the reciprocal axes of the conventional cell."], "values": {"band_gap_eV": 1.61, "gap_type": "indirect", "valence_top_at": "near k = (0, 0.18, 0)", "conduction_bottom_at": "zone-boundary point k = (1, 0, 0)", "least_direct_gap_eV": 1.67, "least_direct_gap_at": "near k = (0.69, 0, 0.19)", "band_gap_with_spin_orbit_eV": 1.58, "least_direct_gap_with_spin_orbit_eV": 1.64}, "measured": ["Measured on CuSbS2 (Pnma): band gap 1.5 eV.", "Measured on CuSbS2 (Pnma): band gap 1.5 eV (direct, p-type).", "Measured on CuSbS2 (Pnma): optical gap 1.5 eV (surface oxidised to antimony oxide, optical measurements).", "Measured on CuSbS2 (orthorhombic chalcostibite, Pnma): smallest direct gap 1.41 eV (powder, UV-VIS-NIR diffuse reflectance).", "Measured on CuSbS2 (phase not stated): smallest direct gap 1.69 eV (4 K, optical absorption).", "Measured on CuSbS2 (Pnma): smallest direct gap 1.6 eV (300 K, optical absorption)."], "structure": {"cell": {"a": 11.746, "b": 4.793, "c": 12.557, "beta": 102.54}, "sites": [["Cu", "4a", 0, 0.0225, 0], ["Cu", "4a", 0.0268, 0.4784, 0.2788], ["Sb", "4a", 0.2572, 0.4473, 0.6308], ["Sb", "4a", 0.2526, 0.0689, 0.8665], ["S", "4a", 0.0998, 0.2408, 0.1577], ["S", "4a", 0.1338, 0.2724, 0.4452], ["S", "4a", 0.3715, 0.2105, 0.0506], ["S", "4a", 0.4065, 0.2588, 0.3399]], "relaxed_in": "r²SCAN", "starting_structure": "a guess, made by putting other elements into another crystal's structure, and relaxing or resizing it with learned potentials"}, "ground_state": {"method": "r²SCAN", "program": "dft", "energy_above_hull_meV_per_atom": 35, "band_gap_eV": 0.98, "band_gap_with_spin_orbit_eV": 0.95, "magnetic_order": "none"}, "notes_on_the_results": {"notes": ["The remaining notes are on the crystal's structure and ground state.", "Another structure of this formula, a measured one (COD 9009503) in space group Pnma, lies 28 meV per atom below the crystal."]}, "run_times": {"this_property": ["HSE06 single point with band energies, 2 runs (16 atoms): 46 s (15 k-points, bands at 3 k-points) and 89 s (60 k-points, bands at 6 k-points) on 16 vCPUs (Intel Xeon).", "HSE06+SOC single point with band energies (16 atoms, 15 k-points, bands at 3 k-points): 2.5 min on 32 vCPUs (Intel Xeon).", "Together these used 1.9 vCPU-hours."]}}